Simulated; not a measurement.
{"formula": "Ba2AuGa3Ge4", "space_group": "P-4m2", "property": "plasma frequency and Fermi velocity", "method": {"name": "r²SCAN", "program": "The DFT code and BoltzTraP2 26.3.1", "known_error": "In our tests on 28 metals, its plasma frequencies missed the measured ones by 13% in the median and were mostly too high, most of all in the magnets Fe and FeSn, at 1.7 and 2.6 times the measured."}, "notes": ["BoltzTraP2 interpolated the bands from 594 irreducible k-points. The sums over the Fermi surface are at 300 K, without spin–orbit coupling. The plasma frequency is Drude's, unscreened. All electrons are taken to have one mean free path λ, which isn't calculated. Correlations that make electrons heavier are left out."], "structure": {"cell": {"a": 4.709, "c": 10.28}, "sites": [["Ba", "2g", 0, 0.5, 0.2478], ["Au", "1a", 0, 0, 0], ["Ga", "1b", 0.5, 0.5, 0], ["Ga", "2g", 0, 0.5, 0.6226], ["Ge", "1c", 0.5, 0.5, 0.5], ["Ge", "1d", 0, 0, 0.5], ["Ge", "2g", 0, 0.5, 0.8737]], "relaxed_in": "r²SCAN", "starting_structure": "a calculated one from the Alexandria database"}, "values": {"plasma_frequency_eV": 4.62, "rms_fermi_velocity_1e5_m_per_s": 7.37, "resistivity_times_mean_free_path_1e-16_ohm_m2": 19.8, "lowest_plasma_frequency_eV": 1.49, "highest_plasma_frequency_eV": 5.55, "resistivity_times_mean_free_path_along_best_axis_1e-16_ohm_m2": 14.1, "resistivity_times_mean_free_path_along_worst_axis_1e-16_ohm_m2": 106}, "ground_state": {"method": "r²SCAN", "program": "dft", "energy_above_hull_meV_per_atom": 71, "magnetic_order": "none"}, "notes_on_the_results": {"notes": ["The plasma frequency is 5.55 eV in the ab plane and 1.49 along c, with a root mean square of 4.62. On their own k-mesh, these sums have 0.34 states per eV and atom at the Fermi level.", "The resistivity times λ is 14.1 × 10⁻¹⁶ Ω m² in the ab plane and 106 along c, with a harmonic mean of 19.8."]}, "run_times": {"this_property": ["r²SCAN single point with band energies (10 atoms, 196 k-points, bands at 40 k-points): 27 s on 4 vCPUs (AMD EPYC).", "r²SCAN single point with band energies, 6 runs (10 atoms, 196 k-points): from 12 s (bands at 228 k-points) to 33 s (bands at 320 k-points) on 16 vCPUs (AMD EPYC), summing to 2.4 min.", "BoltzTraP2, band interpolation and Boltzmann transport, 4 runs (10 atoms): from 7 s (5 bands, 40 irreducible k-points) to 11 s (6 bands, 594 irreducible k-points) on 4 vCPUs (AMD EPYC), summing to 35 s.", "Together these used 43 vCPU-minutes."]}}